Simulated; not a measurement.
{"formula": "MnAu6Zn2", "space_group": "C2/m", "property": "relaxed structure and formation energy", "method": {"name": "r²SCAN", "program": "dft", "known_error": "On magnetic metals in our tests, it missed measured formation enthalpies by 0.08 eV per atom and volumes by 2% on average. Its competing phases and elements may have used any of our builds. Put on one zero, their energies agreed within 0.13 meV per atom in nine of ten, but about one magnetic run in fifty ended in another state."}, "notes": ["A learned potential took the relaxation's first steps, and DFT finished it. No distortion of lower symmetry was looked for, except any that an order of spins or orbitals brings, so the crystal may be unstable against one.", "The values with spin–orbit coupling rest on a further run, with no atom moved and the spins started along c. All the others leave it out.", "The hull is built from a list of measured and predicted phases of these elements, in the same method. Most of those were relaxed by a learned potential and then loosely by DFT, which in a few left the potential's cell as it was.", "In our tests the cohesive energies of 22 transition metals missed by 0.4 eV per atom on average, and a compound carries its elements' errors in proportion.", "The states at the Fermi level are averaged over about 0.1 eV.", "A label such as Au1 counts that element's sites, in the structure's order.", "The formation energy is relative to antiferromagnetic δ-Mn (lower in r²SCAN than its usual form), fcc Au and hcp Zn.", "Our list of phases has no other structure of this formula, so none was compared.", "r²SCAN can give a metal moments that are too large, or that the real one lacks, and can choose the wrong order."], "values": {"formation_energy_eV_per_atom": -0.16, "energy_above_hull_meV_per_atom": 58, "cohesive_energy_eV_per_atom": 3.13, "band_gap_eV": 0.0, "states_at_fermi_level_per_eV_per_atom": 0.26, "unenhanced_sommerfeld_coefficient_mJ_per_K2_per_mol_of_atoms": 0.62, "density_g_per_cm3": 14.99, "volume_Å3_per_atom": 16.84, "magnetic_order": "antiferromagnetic", "kind_of_order_is_decided_in_this_method": true, "net_moment_μB_per_formula_unit": 0.0, "formation_energy_with_spin_orbit_eV_per_atom": -0.166, "band_gap_with_spin_orbit_eV": 0.0, "states_at_fermi_level_with_spin_orbit_per_eV_per_atom": 0.27, "dimensions_of_bonding": 3, "is_polar": false, "nearest_neighbours_Å": {"Mn–Au": 2.67, "Au–Zn": 2.68}, "neighbours": {"Mn": "8 Au (2 at 2.67, 2 at 2.74 and 4 at 2.82 Å) and 2 Zn at 2.97 Å", "Au1": "1 Mn at 2.74 Å, 7 Au at 2.77 to 2.94 Å and 2 Zn at 2.79 Å", "Au2": "1 Mn at 2.67 Å, 3 Zn (1 at 2.68 and 2 at 2.71 Å) and 6 Au at 2.84 to 3.11 Å", "Au3": "2 Zn at 2.71 and 2.75 Å, 6 Au at 2.77 to 2.97 Å and 2 Mn at 2.82 Å", "Zn": "7 Au at 2.68 to 2.79 Å, 2 Zn at 2.89 Å and 1 Mn at 2.97 Å"}, "lowest_mixture_of_other_formulas": [{"formula": "Au5Zn3", "space_group": "Ibam", "share_of_atoms": 0.444, "formation_energy_eV_per_atom": -0.192, "structure_is_from": "the Materials Project"}, {"formula": "MnAu2", "space_group": "I4/mmm", "share_of_atoms": 0.333, "formation_energy_eV_per_atom": -0.299, "structure_is_from": "the Materials Project"}, {"formula": "Au3Zn", "space_group": "Cmce", "share_of_atoms": 0.222, "formation_energy_eV_per_atom": -0.149, "structure_is_from": "the Materials Project"}], "energy_above_that_mixture_meV_per_atom": 58}, "structure": {"cell": {"a": 10.279, "b": 4.902, "c": 7.436, "beta": 126.01}, "sites": [["Mn", "2a", 0, 0, 0], ["Au", "4i", 0.0998, 0, 0.4324], ["Au", "4i", 0.3187, 0, 0.3022], ["Au", "4i", 0.443, 0, 0.7784], ["Zn", "4i", 0.2327, 0, 0.8854]], "relaxed_in": "r²SCAN", "before_relaxation": {"source": "a calculated one from the Alexandria database", "space_group": "C2/m", "cell": {"a": 10.276, "b": 4.925, "c": 7.562, "beta": 125.82}, "sites": [["Mn", "2a", 0, 0, 0], ["Au", "4i", 0.1004, 0, 0.431], ["Au", "4i", 0.3202, 0, 0.3054], ["Au", "4i", 0.4427, 0, 0.7809], ["Zn", "4i", 0.2287, 0, 0.8862]]}}, "run_times": {"relaxation_and_ground_state": ["The learned potential PET-OMat, first guess at the structure, which DFT may not use (9 atoms): 8 s on 4 vCPUs (Intel Xeon).", "r²SCAN single point (9 atoms, 60 k-points, spin-polarised): 20 s on 4 vCPUs (Intel Xeon).", "r²SCAN single point, 10 runs (spin-polarised): from 10 s (9 atoms, 240 k-points, light settings) to 70 s (18 atoms, 280 k-points) on 16 vCPUs, summing to 4.3 min.", "r²SCAN relaxation, 3 runs (spin-polarised): from 34 s (9 atoms, 288 k-points, 7 steps) to 56 s (9 atoms, 600 k-points, 5 steps) on 16 vCPUs (Intel Xeon), summing to 2.4 min.", "r²SCAN single point (18 atoms, 280 k-points, spin-polarised): 5.8 min on 16 vCPUs (Intel Xeon).", "r²SCAN relaxation (18 atoms, 280 k-points, spin-polarised, 5 steps): 6.4 min on 32 vCPUs (Intel Xeon).", "r²SCAN single point with band energies (18 atoms, 280 k-points, bands at 218 k-points, spin-polarised): 2.5 min on 16 vCPUs (Intel Xeon).", "r²SCAN single point with density of states (18 atoms, 64 k-points, 512-point k-mesh for the density of states, spin-polarised): 62 s on 16 vCPUs (Intel Xeon).", "r²SCAN+SOC single point with density of states (18 atoms, 64 k-points, 512-point k-mesh for the density of states): 3.6 min on 16 vCPUs (Intel Xeon).", "Together these used 8.7 vCPU-hours."]}}